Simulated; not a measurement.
{"formula": "Ca4MnN4", "space_group": "Pnma", "property": "magnetic ground state among collinear orders", "method": {"name": "r²SCAN", "program": "dft", "known_error": "On insulators without a U in our tests, it told rightly whether a magnet has a net moment or is an antiferromagnet in 124 of 135, missed measured ordered moments by 0.4 μB on average, and gave an order to 9 of 22 that really have none. Its competing phases and elements may have used any of our builds. Put on one zero, their energies agreed within 0.13 meV per atom in nine of ten, but about one magnetic run in fifty ended in another state."}, "notes": ["The moments are spins alone, and a site's is that within a sphere whose radius is about 0.4 of its atom's shortest bond.", "A label such as N2 counts that element's sites, in the structure's order."], "caution": "Some of these results are doubtful; see the notes after them.", "values": {"magnetic_order": "antiferromagnetic", "kind_of_order_is_decided_in_this_method": true, "net_moment_μB_per_formula_unit": 0.0, "site_moments_μB": {"Mn": [0.76, -0.76], "N2": [0.05, -0.05], "N3": [0.09, -0.09], "N4": [0.04, -0.04]}, "list_of_orders": [{"order": "the ground state's order (spins opposed in all of the Mn–Mn pairs at 4.89 Å, half at 4.99 Å and none at 5.93 Å)", "energy_meV_per_magnetic_atom": -1.1}, {"order": "spins opposed in all of the Mn–Mn pairs at 4.89 Å, half at 4.99 Å and half at 5.93 Å", "energy_meV_per_magnetic_atom": -1.1}, {"order": "spins opposed in all of the Mn–Mn pairs at 4.89 Å, half at 4.99 Å and all at 5.93 Å", "energy_meV_per_magnetic_atom": -1.0}, {"order": "spins opposed in none of the Mn–Mn pairs at 4.89 Å, all at 4.99 Å and all at 5.93 Å", "energy_meV_per_magnetic_atom": -0.2}, {"order": "parallel spins", "energy_meV_per_magnetic_atom": 0}]}, "structure": {"cell": {"a": 11.037, "b": 4.892, "c": 10.844}, "sites": [["Ca", "4c", 0.0599, 0.25, 0.1122], ["Ca", "4c", 0.2309, 0.25, 0.4748], ["Ca", "4c", 0.3696, 0.25, 0.1573], ["Ca", "4c", 0.4029, 0.25, 0.8162], ["Mn", "4c", 0.1309, 0.25, 0.8504], ["N", "4c", 0.0751, 0.25, 0.3309], ["N", "4c", 0.1762, 0.25, 0.7029], ["N", "4c", 0.2369, 0.25, 0.9746], ["N", "4c", 0.4865, 0.25, 0.6053]], "relaxed_in": "r²SCAN", "starting_structure": "a calculated one from the Materials Project"}, "ground_state": {"method": "r²SCAN", "program": "dft", "energy_above_hull_meV_per_atom": 66}, "notes_on_the_results": {"notes": ["By their coarse meshes of k-points, the list's energies can be several meV off.", "Spins are opposed in all of the Mn–Mn pairs at 4.89 Å and in half at 4.99 Å. The spins form (010) layers 2.4 Å apart, two up and two down.", "This is the lowest state found from 16 collinear starts. The list's distances and energies, per Mn, are from rougher runs with fewer k-points, on the structure relaxed from parallel spins. With the full k-points, and relaxed only where that promised a gain, this state lies 1.1 meV per Mn below parallel spins. Relaxing this order promised next to no gain, so its structure is the one to which the parallel start relaxed. The list leaves out further states, from +0.3 up.", "Without a U, the gap in r²SCAN of a compound with moments on an open d shell can be several times too narrow."]}}